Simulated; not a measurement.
{"formula": "LaInO3", "space_group": "Pnma", "property": "vacancy", "of": {"defect": "La vacancy", "charge": 0}, "method": {"name": "r²SCAN supercell, relaxed in a fixed cell", "program": "dft", "known_error": "In 25 pure metals the vacancy's energy was 0.3 eV from the measured one on average and up to 1.1 eV off, and five vacancies other than O's in compounds with a gap were 0.2 to 1.1 eV too low; no alloy or metallic compound was checked, and of magnetic compounds only two oxides, whose O vacancies were 0.3 and 0.9 eV too high."}, "notes": ["It is in a supercell of 80 atoms that repeats every 11.5 Å.", "In the compound the chemical potential of La is at most its element's, and wherever it is lower, the vacancy costs less by as much.", "Only the neutral defect was calculated, though in a crystal with a gap a charged one may cost less.", "The remaining notes are on the crystal's structure and ground state.", "The gap in r²SCAN is typically 20 to 30% too narrow, by our tests."], "caution": "Some of these results are doubtful; see the notes after them.", "values": {"formation_energy_with_its_atom_put_in_its_element_eV": 12.8, "the_same_with_no_atom_moved_eV": 15.24, "element_as": "double hcp La (space group P6_3/mmc)", "change_of_net_moment_muB": 1.0}, "structure": {"cell": {"a": 5.95, "b": 8.251, "c": 5.735}, "sites": [["La", "4c", 0.0533, 0.25, 0.4845], ["In", "4a", 0, 0, 0], ["O", "4c", 0.4552, 0.25, 0.6129], ["O", "8d", 0.1983, 0.5597, 0.696]], "relaxed_in": "r²SCAN", "starting_structure": "a measured one from the Crystallography Open Database"}, "ground_state": {"method": "r²SCAN", "program": "dft", "energy_above_hull_meV_per_atom": 0, "magnetic_order": "none"}, "notes_on_the_results": {"notes": ["Relaxing moves the nearest atoms: 6 O by between 0.48 Å inwards and 0.49 Å outwards. That counts only the distance from the site, and the whole move is up to 0.91 Å. The distances that shorten by 0.4 Å or more, to under 3.6 Å, are 1 O–O from 3.14 to 1.33 Å, 1 La–O from 3.48 to 2.80 Å, 1 La–O from 3.63 to 2.94 Å and 4 In–O from 4.20 to 3.48 Å.", "The crystal's gap in r²SCAN is 3.50 eV, and the vacancy leaves 1.0 empty states in it, about 0.8 eV above the valence band.", "Many real oxides, nitrides and halides trap a hole on one or two anions beside a cation's vacancy, and a functional without exact exchange tends to spread it. So such a vacancy's empty levels may lie much deeper in the gap, and nothing here shows that it is a shallow acceptor.", "A learned potential (PET-OMat) gave DFT its first guess. It also pushed the atoms around this vacancy to look for other minima, and the lowest that it reached in that way led DFT to the form that counts. Such a search can miss a still lower one. Four further starting structures for DFT had a new bond between two of the vacancy's anions. Those gave no clearly lower form. Also relaxed: the same site from its first guess, 0.74 eV higher (its largest move is O's 0.33 Å and its shortest new contact is La–O at 3.19 Å); the same site from a starting structure with bonded anions, 0.94 eV higher (its largest move is O's 1.57 Å and its shortest new contact is O–O at 1.35 Å); the same site from a starting structure with bonded anions, 1.58 eV higher (its largest move is O's 1.54 Å and its shortest new contact is O–O at 1.34 Å); the same site from a starting structure with bonded anions, 1.68 eV higher.", "The remaining notes are on the crystal's structure and ground state.", "Only estimates put some other structures of this formula higher, so one may still be lower. They rest partly on a stored DFT result in the DFT code's r²SCAN, and partly on structures that a learned potential relaxed, and DFT didn't."]}, "run_times": {"this_property": ["The learned potential PET-OMat, relaxations of a supercell with a vacancy (79 atoms, 1 defect position): 48 s on 16 vCPUs (Intel Xeon).", "r²SCAN relaxation in a fixed cell, 15 runs (8 k-points): from 41 s (80 atoms, 5 steps) to 3.7 min (79 atoms, spin-polarised, 13 steps) on 16 vCPUs (AMD EPYC), summing to 29 min.", "r²SCAN single point, 18 runs (79 atoms, spin-polarised): from 44 s to 92 s (both of those: 8 k-points) on 16 vCPUs (AMD EPYC), summing to 20 min.", "r²SCAN single point, 2 runs (20 atoms): 17 s (32 k-points) and 20 s (64 k-points) on 4 vCPUs (AMD EPYC).", "Together these used 13 vCPU-hours.", "Its runs, timed or not, include those on the perfect crystal, but not any shared ones behind its element's energy."]}}